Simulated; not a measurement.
{"material": "amorphous Sc₀.₆Ti₀.₄O₁.₇ on 4H-SiC", "family": "amorphous insulators on GaN and silicon carbide", "design": {"channel": "4H-SiC", "host": "Sc", "guest": "Ti", "share": 0.4, "nitrogen": 0}, "what": "one periodic stack of amorphous Sc₀.₆Ti₀.₄O₁.₇ and 4H-SiC(0001), with two interfaces", "formula": "Sc22Ti15C120H24O75Si120", "method": "Quenched from the melt with the learned potential PET-MAD, and partly relaxed in r²SCAN with the channel's inner planes held. The barriers use this stack's line-up, HSE06 edges for the channel, and dielectric-dependent PBE0 edges for the vibrating glass. The channel is two mirrored halves, whose backs are capped with hydrogen and face each other across a gap.", "check_against_measurements": {"summary": "Barriers for holes were compared with 18 photoemission values from three groups, mostly of simple oxides on GaN. A change of insulator within one group's values was 0.63 eV off, against 1.03 eV for predicting no change, but among the metal oxides alone it was hardly better than predicting no change. Barriers for electrons failed the same check (1.6 eV off, no better than no change), and oxynitrides, the interface's own dipole and the other properties are unchecked.", "properties": {"barrier for holes": {"bar": "missed, with an error in a change of 0.63 eV, where 0.5 was allowed and predicting no change gives 1.03", "least_change_taken_as_resolved": "0.65 eV"}}, "failed": {"barrier for electrons": "an error in a change of 1.63 eV, against a bar of 0.50 and 1.60 for predicting no change"}}, "known_limit": "Against 12 measured cases on GaN and SiC, ten of this method's conduction edges were within about 0.8 eV, as often high as low. MgO's was about 3 eV too low, and that of an oxide of Al and Ti 1.5 eV too high. So a change in the barrier for electrons between insulators was no better than predicting none.", "caveats": ["By our own rule, a cell is partly crystallised if its cations' strongest Bragg peak is over half a perfect crystal's. Glassy ones have 0.15 to 0.4 of it, and some lie between.", "The hybrid's gaps of these glasses can miss those of real films by about 2 eV either way. Silica's is 9.9 eV against a measured 8.9 (Afanas'ev and Stesmans, 2000), and MgO's barriers on GaN are 2.3 eV for holes and 0.1 for electrons, against a measured 1.2 and 2.8 (Supardan and colleagues, 2019)."], "quench_ps": 13.8, "partly_crystallised": false, "strongest_bragg_peak_of_the_cations": 0.296, "barriers_ev": {"electrons": 0.017, "holes": 2.078}, "r2scan_gap_at_one_k_point_ev": 1.533, "largest_force_left_ev_angstrom": 0.109, "structure_from_learned_potential": {"lattice_angstrom": [[9.228, 5.328, 0.0], [-9.228, 5.328, 0.0], [0.0, 0.0, 43.241]], "sites_fractional": [["Si", 0.0, 0.4998, 0.6339], ["Si", 0.1692, 0.8344, 0.6353], ["Si", 0.0047, 0.0021, 0.6329], ["Si", 0.1678, 0.3327, 0.6335], ["Si", 0.3308, 0.6667, 0.6342], ["Si", 0.3353, 0.168, 0.6326], ["Si", 0.5004, 0.502, 0.6327], ["Si", 0.6644, 0.8314, 0.6336], ["Si", 0.5015, 0.0034, 0.6349], ["Si", 0.6651, 0.3342, 0.6334], ["Si", 0.8366, 0.6722, 0.6338], ["Si", 0.8303, 0.1609, 0.6354], ["C", 0.1656, 0.6666, 0.6194], ["C", 0.3347, 0.0008, 0.6195], ["C", 0.169, 0.1685, 0.6186], ["C", 0.3324, 0.5012, 0.6192], ["C", 0.4985, 0.8345, 0.6198], ["C", 0.5004, 0.3348, 0.6187], ["C", 0.6683, 0.6679, 0.6189], ["C", 0.8339, 0.998, 0.6197], ["C", 0.6678, 0.1679, 0.6199], ["C", 0.8334, 0.5018, 0.62], ["C", 0.0036, 0.8353, 0.6193], ["C", 0.9983, 0.3306, 0.6205], ["Si", 0.1665, 0.6668, 0.5758], ["Si", 0.3335, 0.9997, 0.5758], ["Si", 0.167, 0.167, 0.5752], ["Si", 0.3329, 0.5003, 0.5756], ["Si", 0.4994, 0.8336, 0.5759], ["Si", 0.5001, 0.3335, 0.5752], ["Si", 0.6672, 0.6671, 0.5754], ["Si", 0.8333, 0.9996, 0.5758], ["Si", 0.6668, 0.1667, 0.576], ["Si", 0.8334, 0.5004, 0.5759], ["Si", 0.0008, 0.8336, 0.5757], ["Si", 0.9993, 0.3325, 0.5761], ["C", 0.1667, 0.5, 0.5611], ["C", 0.3333, 0.8333, 0.5611], ["C", 0.1667, 1.0, 0.5611], ["C", 0.3333, 0.3333, 0.5611], ["C", 0.5, 0.6667, 0.5611], ["C", 0.5, 0.1667, 0.5611], ["C", 0.6667, 0.5, 0.5611], ["C", 0.8333, 0.8333, 0.5611], ["C", 0.6667, 1.0, 0.5611], ["C", 0.8333, 0.3333, 0.5611], ["C", 0.0, 0.6667, 0.5611], ["C", 0.0, 0.1667, 0.5611], ["Si", 0.1667, 0.5, 0.5173], ["Si", 0.3333, 0.8333, 0.5173], ["Si", 0.1667, 1.0, 0.5173], ["Si", 0.3333, 0.3333, 0.5173], ["Si", 0.5, 0.6667, 0.5173], ["Si", 0.5, 0.1667, 0.5173], ["Si", 0.6667, 0.5, 0.5173], ["Si", 0.8333, 0.8333, 0.5173], ["Si", 0.6667, 1.0, 0.5173], ["Si", 0.8333, 0.3333, 0.5173], ["Si", 0.0, 0.6667, 0.5173], ["Si", 0.0, 0.1667, 0.5173], ["C", 0.1667, 0.6667, 0.5027], ["C", 0.3333, 0.0, 0.5027], ["C", 0.1667, 0.1667, 0.5027], ["C", 0.3333, 0.5, 0.5027], ["C", 0.5, 0.8333, 0.5027], ["C", 0.5, 0.3333, 0.5027], ["C", 0.6667, 0.6667, 0.5027], ["C", 0.8333, 0.0, 0.5027], ["C", 0.6667, 0.1667, 0.5027], ["C", 0.8333, 0.5, 0.5027], ["C", 0.0, 0.8333, 0.5027], ["C", 0.0, 0.3333, 0.5027], ["Si", 0.1667, 0.6667, 0.4591], ["Si", 0.3333, 0.0, 0.4591], ["Si", 0.1667, 0.1667, 0.4591], ["Si", 0.3333, 0.5, 0.4591], ["Si", 0.5, 0.8333, 0.4591], ["Si", 0.5, 0.3333, 0.4591], ["Si", 0.6667, 0.6667, 0.4591], ["Si", 0.8333, 0.0, 0.4591], ["Si", 0.6667, 0.1667, 0.4591], ["Si", 0.8333, 0.5, 0.4591], ["Si", 0.0, 0.8333, 0.4591], ["Si", 0.0, 0.3333, 0.4591], ["C", 1.0, 0.5, 0.4446], ["C", 0.1667, 0.8333, 0.4446], ["C", 0.0, 0.0, 0.4446], ["C", 0.1667, 0.3333, 0.4446], ["C", 0.3333, 0.6667, 0.4446], ["C", 0.3333, 0.1667, 0.4446], ["C", 0.5, 0.5, 0.4446], ["C", 0.6667, 0.8333, 0.4446], ["C", 0.5, 1.0, 0.4446], ["C", 0.6667, 0.3333, 0.4446], ["C", 0.8333, 0.6667, 0.4446], ["C", 0.8333, 0.1667, 0.4446], ["Si", 1.0, 0.5, 0.4008], ["Si", 0.1667, 0.8333, 0.4008], ["Si", 0.0, 0.0, 0.4008], ["Si", 0.1667, 0.3333, 0.4008], ["Si", 0.3333, 0.6667, 0.4008], ["Si", 0.3333, 0.1667, 0.4008], ["Si", 0.5, 0.5, 0.4008], ["Si", 0.6667, 0.8333, 0.4008], ["Si", 0.5, 1.0, 0.4008], ["Si", 0.6667, 0.3333, 0.4008], ["Si", 0.8333, 0.6667, 0.4008], ["Si", 0.8333, 0.1667, 0.4008], ["C", 0.1667, 0.6667, 0.3863], ["C", 0.3333, 0.0, 0.3863], ["C", 0.1667, 0.1667, 0.3863], ["C", 0.3333, 0.5, 0.3863], ["C", 0.5, 0.8333, 0.3863], ["C", 0.5, 0.3333, 0.3863], ["C", 0.6667, 0.6667, 0.3863], ["C", 0.8333, 0.0, 0.3863], ["C", 0.6667, 0.1667, 0.3863], ["C", 0.8333, 0.5, 0.3863], ["C", 0.0, 0.8333, 0.3863], ["C", 0.0, 0.3333, 0.3863], ["H", 0.1667, 0.6667, 0.3615], ["H", 0.3333, 0.0, 0.3615], ["H", 0.1667, 0.1667, 0.3615], ["H", 0.3333, 0.5, 0.3615], ["H", 0.5, 0.8333, 0.3615], ["H", 0.5, 0.3333, 0.3615], ["H", 0.6667, 0.6667, 0.3615], ["H", 0.8333, 0.0, 0.3615], ["H", 0.6667, 0.1667, 0.3615], ["H", 0.8333, 0.5, 0.3615], ["H", 0.0, 0.8333, 0.3615], ["H", 0.0, 0.3333, 0.3615], ["Si", 0.9986, 0.5008, 0.9998], ["Si", 0.1633, 0.8332, 0.9987], ["Si", 0.0001, 0.0058, 1.0], ["Si", 0.1662, 0.3358, 0.9998], ["Si", 0.3361, 0.6743, 0.0004], ["Si", 0.3319, 0.1677, 0.9982], ["Si", 0.4973, 0.5015, 0.9992], ["Si", 0.6637, 0.8371, 0.9986], ["Si", 0.5, 0.0039, 0.9987], ["Si", 0.6661, 0.3366, 0.9996], ["Si", 0.8329, 0.6692, 0.0003], ["Si", 0.835, 0.1687, 0.0001], ["C", 0.1656, 0.6687, 0.0143], ["C", 0.3317, 0.0004, 0.0133], ["C", 0.1675, 0.17, 0.0144], ["C", 0.3326, 0.5033, 0.0139], ["C", 0.5013, 0.8391, 0.0148], ["C", 0.4986, 0.3349, 0.0138], ["C", 0.6645, 0.6692, 0.0135], ["C", 0.8316, 0.0009, 0.0143], ["C", 0.6671, 0.1695, 0.0136], ["C", 0.8326, 0.502, 0.0146], ["C", 0.9997, 0.837, 0.014], ["C", 0.0, 0.3349, 0.0146], ["Si", 0.1665, 0.6673, 0.0579], ["Si", 0.333, 0.9998, 0.0575], ["Si", 0.167, 0.1672, 0.058], ["Si", 0.3332, 0.5004, 0.0579], ["Si", 0.5004, 0.8347, 0.0581], ["Si", 0.4996, 0.3335, 0.0577], ["Si", 0.666, 0.6672, 0.0577], ["Si", 0.8327, 0.9998, 0.058], ["Si", 0.6666, 0.167, 0.0578], ["Si", 0.8331, 0.5002, 0.0581], ["Si", 0.0003, 0.8341, 0.0579], ["Si", 0.0001, 0.3335, 0.0582], ["C", 0.1667, 0.5, 0.0727], ["C", 0.3333, 0.8333, 0.0727], ["C", 0.1667, 1.0, 0.0727], ["C", 0.3333, 0.3333, 0.0727], ["C", 0.5, 0.6667, 0.0727], ["C", 0.5, 0.1667, 0.0727], ["C", 0.6667, 0.5, 0.0727], ["C", 0.8333, 0.8333, 0.0727], ["C", 0.6667, 1.0, 0.0727], ["C", 0.8333, 0.3333, 0.0727], ["C", 0.0, 0.6667, 0.0727], ["C", 0.0, 0.1667, 0.0727], ["Si", 0.1667, 0.5, 0.1165], ["Si", 0.3333, 0.8333, 0.1165], ["Si", 0.1667, 1.0, 0.1165], ["Si", 0.3333, 0.3333, 0.1165], ["Si", 0.5, 0.6667, 0.1165], ["Si", 0.5, 0.1667, 0.1165], ["Si", 0.6667, 0.5, 0.1165], ["Si", 0.8333, 0.8333, 0.1165], ["Si", 0.6667, 1.0, 0.1165], ["Si", 0.8333, 0.3333, 0.1165], ["Si", 0.0, 0.6667, 0.1165], ["Si", 0.0, 0.1667, 0.1165], ["C", 0.1667, 0.6667, 0.131], ["C", 0.3333, 0.0, 0.131], ["C", 0.1667, 0.1667, 0.131], ["C", 0.3333, 0.5, 0.131], ["C", 0.5, 0.8333, 0.131], ["C", 0.5, 0.3333, 0.131], ["C", 0.6667, 0.6667, 0.131], ["C", 0.8333, 0.0, 0.131], ["C", 0.6667, 0.1667, 0.131], ["C", 0.8333, 0.5, 0.131], ["C", 0.0, 0.8333, 0.131], ["C", 0.0, 0.3333, 0.131], ["Si", 0.1667, 0.6667, 0.1747], ["Si", 0.3333, 0.0, 0.1747], ["Si", 0.1667, 0.1667, 0.1747], ["Si", 0.3333, 0.5, 0.1747], ["Si", 0.5, 0.8333, 0.1747], ["Si", 0.5, 0.3333, 0.1747], ["Si", 0.6667, 0.6667, 0.1747], ["Si", 0.8333, 0.0, 0.1747], ["Si", 0.6667, 0.1667, 0.1747], ["Si", 0.8333, 0.5, 0.1747], ["Si", 0.0, 0.8333, 0.1747], ["Si", 0.0, 0.3333, 0.1747], ["C", 1.0, 0.5, 0.1891], ["C", 0.1667, 0.8333, 0.1891], ["C", 0.0, 0.0, 0.1891], ["C", 0.1667, 0.3333, 0.1891], ["C", 0.3333, 0.6667, 0.1891], ["C", 0.3333, 0.1667, 0.1891], ["C", 0.5, 0.5, 0.1891], ["C", 0.6667, 0.8333, 0.1891], ["C", 0.5, 1.0, 0.1891], ["C", 0.6667, 0.3333, 0.1891], ["C", 0.8333, 0.6667, 0.1891], ["C", 0.8333, 0.1667, 0.1891], ["Si", 1.0, 0.5, 0.2329], ["Si", 0.1667, 0.8333, 0.2329], ["Si", 0.0, 0.0, 0.2329], ["Si", 0.1667, 0.3333, 0.2329], ["Si", 0.3333, 0.6667, 0.2329], ["Si", 0.3333, 0.1667, 0.2329], ["Si", 0.5, 0.5, 0.2329], ["Si", 0.6667, 0.8333, 0.2329], ["Si", 0.5, 1.0, 0.2329], ["Si", 0.6667, 0.3333, 0.2329], ["Si", 0.8333, 0.6667, 0.2329], ["Si", 0.8333, 0.1667, 0.2329], ["C", 0.1667, 0.6667, 0.2475], ["C", 0.3333, 0.0, 0.2475], ["C", 0.1667, 0.1667, 0.2475], ["C", 0.3333, 0.5, 0.2475], ["C", 0.5, 0.8333, 0.2475], ["C", 0.5, 0.3333, 0.2475], ["C", 0.6667, 0.6667, 0.2475], ["C", 0.8333, 0.0, 0.2475], ["C", 0.6667, 0.1667, 0.2475], ["C", 0.8333, 0.5, 0.2475], ["C", 0.0, 0.8333, 0.2475], ["C", 0.0, 0.3333, 0.2475], ["H", 0.1667, 0.6667, 0.2722], ["H", 0.3333, 0.0, 0.2722], ["H", 0.1667, 0.1667, 0.2722], ["H", 0.3333, 0.5, 0.2722], ["H", 0.5, 0.8333, 0.2722], ["H", 0.5, 0.3333, 0.2722], ["H", 0.6667, 0.6667, 0.2722], ["H", 0.8333, 0.0, 0.2722], ["H", 0.6667, 0.1667, 0.2722], ["H", 0.8333, 0.5, 0.2722], ["H", 0.0, 0.8333, 0.2722], ["H", 0.0, 0.3333, 0.2722], ["Ti", 0.3264, 0.4077, 0.9288], ["Ti", 0.9463, 0.8568, 0.7042], ["O", 0.6586, 0.3388, 0.6716], ["O", 0.9502, 0.0649, 0.7827], ["Ti", 0.0004, 0.1839, 0.9309], ["O", 0.503, 0.5135, 0.6701], ["O", 0.5528, 0.3762, 0.7864], ["O", 0.0914, 0.5905, 0.8898], ["Sc", 0.7363, 0.2337, 0.9308], ["Ti", 0.1948, 0.183, 0.6993], ["Ti", 0.9152, 0.4324, 0.8757], ["O", 0.7884, 0.6951, 0.906], ["Ti", 0.521, 0.6472, 0.6996], ["Sc", 0.5459, 0.0616, 0.865], ["Sc", 0.3203, 0.6936, 0.8796], ["O", 0.5695, 0.45, 0.8451], ["O", 0.1072, 0.9285, 0.8366], ["O", 0.5176, 0.6009, 0.7888], ["Ti", 0.5069, 0.2194, 0.705], ["O", 0.5008, 0.1903, 0.8403], ["O", 0.1056, 0.2651, 0.7272], ["O", 0.6485, 0.8441, 0.9606], ["O", 0.7074, 0.76, 0.8487], ["O", 0.2857, 0.5348, 0.9132], ["Sc", 0.5462, 0.0203, 0.7661], ["O", 0.6481, 0.0381, 0.907], ["O", 0.3396, 0.8322, 0.9149], ["O", 0.2383, 0.2127, 0.7832], ["O", 0.8314, 0.6705, 0.9625], ["O", 0.5345, 0.7754, 0.8959], ["O", 0.6703, 0.3428, 0.9615], ["O", 0.0341, 0.3808, 0.8427], ["Sc", 0.1022, 0.0738, 0.8731], ["O", 0.9979, 0.4964, 0.672], ["O", 0.4846, 0.4198, 0.9051], ["O", 0.4245, 0.0456, 0.729], ["O", 0.8131, 0.1311, 0.6729], ["O", 0.4925, 0.4966, 0.9609], ["O", 0.2842, 0.2479, 0.8516], ["Sc", 0.6816, 0.5748, 0.768], ["O", 0.7268, 0.121, 0.7349], ["Ti", 0.9702, 0.9232, 0.8045], ["Sc", 0.1461, 0.4743, 0.7038], ["Sc", 0.9551, 0.8516, 0.9318], ["O", 0.3474, 0.8697, 0.8493], ["O", 0.6295, 0.6229, 0.7266], ["O", 0.8212, 0.758, 0.7938], ["Ti", 0.7132, 0.9933, 0.7045], ["O", 0.5034, 0.0118, 0.6732], ["O", 0.3224, 0.6642, 0.6726], ["O", 0.6558, 0.9744, 0.8402], ["Ti", 0.523, 0.8634, 0.9323], ["O", 0.1747, 0.2386, 0.9091], ["O", 0.6687, 0.3435, 0.7282], ["Sc", 0.6743, 0.5103, 0.9339], ["O", 0.9646, 0.3144, 0.7831], ["O", 0.7707, 0.4161, 0.9038], ["O", 0.8357, 0.4893, 0.7782], ["Sc", 0.8531, 0.1672, 0.8239], ["O", 0.3411, 0.6055, 0.8379], ["Sc", 0.8375, 0.5053, 0.6988], ["Ti", 0.0925, 0.2472, 0.7693], ["O", 0.2366, 0.4531, 0.7853], ["O", 0.8613, 0.5254, 0.8462], ["O", 0.524, 0.8328, 0.7208], ["O", 0.1312, 0.9476, 0.9049], ["O", 0.3699, 0.0056, 0.7907], ["O", 0.8501, 0.6856, 0.672], ["Ti", 0.4474, 0.2841, 0.871], ["O", 0.3468, 0.5361, 0.7211], ["O", 0.3411, 0.1775, 0.6708], ["O", 0.1518, 0.8248, 0.96], ["O", 0.0993, 0.8804, 0.7787], ["O", 0.3653, 0.2515, 0.7235], ["O", 0.3281, 0.1609, 0.9608], ["Sc", 0.5551, 0.7594, 0.8214], ["O", 0.8463, 0.1739, 0.962], ["O", 0.9373, 0.0439, 0.8434], ["O", 0.0273, 0.011, 0.6708], ["Sc", 0.7429, 0.9216, 0.8775], ["O", 0.0022, 0.5015, 0.9623], ["Ti", 0.2348, 0.8774, 0.8183], ["O", 0.9323, 0.2828, 0.9085], ["Sc", 0.6814, 0.3509, 0.8202], ["O", 0.1499, 0.6741, 0.8037], ["O", 0.7641, 0.2487, 0.8535], ["O", 0.9962, 0.016, 0.9622], ["Sc", 0.3128, 0.0089, 0.9306], ["O", 0.9234, 0.6963, 0.7278], ["Sc", 0.0419, 0.6644, 0.7606], ["Ti", 0.8192, 0.325, 0.7584], ["O", 0.2255, 0.6995, 0.7366], ["O", 0.1809, 0.8361, 0.6728], ["Sc", 0.1631, 0.6403, 0.9367], ["O", 0.834, 0.9245, 0.7177], ["O", 0.964, 0.4546, 0.7299], ["O", 0.5005, 0.837, 0.7846], ["O", 0.9193, 0.0111, 0.9063], ["Sc", 0.4017, 0.3917, 0.8083], ["Sc", 0.3886, 0.6583, 0.759], ["Sc", 0.3396, 0.8431, 0.7003], ["O", 0.3464, 0.6944, 0.9628], ["Sc", 0.2722, 0.0702, 0.7589], ["O", 0.5047, 0.0113, 0.9601], ["Sc", 0.7482, 0.6139, 0.8644], ["Ti", 0.1642, 0.5138, 0.8174], ["O", 0.4532, 0.1439, 0.8977], ["O", 0.1703, 0.3258, 0.6718], ["O", 0.1652, 0.3324, 0.9615], ["O", 0.6928, 0.1951, 0.791], ["O", 0.6515, 0.822, 0.6714], ["O", 0.1231, 0.0083, 0.7219]]}, "structure_after_r2scan": {"lattice_angstrom": [[9.228, 5.328, 0.0], [-9.228, 5.328, 0.0], [0.0, 0.0, 43.241]], "sites_fractional": [["Si", 0.0006, 0.4991, 0.6337], ["Si", 0.1692, 0.8336, 0.635], ["Si", 0.0053, 0.0009, 0.6335], ["Si", 0.1682, 0.3311, 0.6346], ["Si", 0.3329, 0.6667, 0.634], ["Si", 0.3354, 0.1672, 0.6324], ["Si", 0.5017, 0.5017, 0.6335], ["Si", 0.6651, 0.8307, 0.6335], ["Si", 0.5012, 0.0053, 0.6347], ["Si", 0.6659, 0.3336, 0.6332], ["Si", 0.8372, 0.6703, 0.6341], ["Si", 0.8306, 0.1596, 0.6353], ["C", 0.1668, 0.666, 0.6195], ["C", 0.3342, 0.0002, 0.6192], ["C", 0.1687, 0.1676, 0.6189], ["C", 0.3334, 0.5, 0.6198], ["C", 0.4999, 0.8355, 0.6201], ["C", 0.5009, 0.3349, 0.6189], ["C", 0.6688, 0.6669, 0.6193], ["C", 0.8347, 0.9971, 0.6199], ["C", 0.6688, 0.1678, 0.6198], ["C", 0.8342, 0.5011, 0.6199], ["C", 0.0032, 0.8341, 0.6195], ["C", 0.9991, 0.3298, 0.6209], ["Si", 0.1668, 0.6667, 0.5758], ["Si", 0.3333, 0.9996, 0.5757], ["Si", 0.1669, 0.1668, 0.5754], ["Si", 0.333, 0.4998, 0.5758], ["Si", 0.4996, 0.8339, 0.576], ["Si", 0.5001, 0.3337, 0.5754], ["Si", 0.6673, 0.6668, 0.5756], ["Si", 0.8335, 0.9993, 0.5759], ["Si", 0.6671, 0.1666, 0.5759], ["Si", 0.8334, 0.5003, 0.5758], ["Si", 0.0006, 0.8334, 0.5758], ["Si", 0.9996, 0.3322, 0.5763], ["C", 0.1667, 0.5, 0.5611], ["C", 0.3333, 0.8333, 0.5611], ["C", 0.1667, 1.0, 0.5611], ["C", 0.3333, 0.3333, 0.5611], ["C", 0.5, 0.6667, 0.5611], ["C", 0.5, 0.1667, 0.5611], ["C", 0.6667, 0.5, 0.5611], ["C", 0.8333, 0.8333, 0.5611], ["C", 0.6667, 1.0, 0.5611], ["C", 0.8333, 0.3333, 0.5611], ["C", 0.0, 0.6667, 0.5611], ["C", 0.0, 0.1667, 0.5611], ["Si", 0.1667, 0.5, 0.5173], ["Si", 0.3333, 0.8333, 0.5173], ["Si", 0.1667, 1.0, 0.5173], ["Si", 0.3333, 0.3333, 0.5173], ["Si", 0.5, 0.6667, 0.5173], ["Si", 0.5, 0.1667, 0.5173], ["Si", 0.6667, 0.5, 0.5173], ["Si", 0.8333, 0.8333, 0.5173], ["Si", 0.6667, 1.0, 0.5173], ["Si", 0.8333, 0.3333, 0.5173], ["Si", 0.0, 0.6667, 0.5173], ["Si", 0.0, 0.1667, 0.5173], ["C", 0.1667, 0.6667, 0.5027], ["C", 0.3333, 0.0, 0.5027], ["C", 0.1667, 0.1667, 0.5027], ["C", 0.3333, 0.5, 0.5027], ["C", 0.5, 0.8333, 0.5027], ["C", 0.5, 0.3333, 0.5027], ["C", 0.6667, 0.6667, 0.5027], ["C", 0.8333, 0.0, 0.5027], ["C", 0.6667, 0.1667, 0.5027], ["C", 0.8333, 0.5, 0.5027], ["C", 0.0, 0.8333, 0.5027], ["C", 0.0, 0.3333, 0.5027], ["Si", 0.1667, 0.6667, 0.4591], ["Si", 0.3333, 0.0, 0.4591], ["Si", 0.1667, 0.1667, 0.4591], ["Si", 0.3333, 0.5, 0.4591], ["Si", 0.5, 0.8333, 0.4591], ["Si", 0.5, 0.3333, 0.4591], ["Si", 0.6667, 0.6667, 0.4591], ["Si", 0.8333, 0.0, 0.4591], ["Si", 0.6667, 0.1667, 0.4591], ["Si", 0.8333, 0.5, 0.4591], ["Si", 0.0, 0.8333, 0.4591], ["Si", 0.0, 0.3333, 0.4591], ["C", 1.0, 0.5, 0.4446], ["C", 0.1667, 0.8333, 0.4446], ["C", 0.0, 0.0, 0.4446], ["C", 0.1667, 0.3333, 0.4446], ["C", 0.3333, 0.6667, 0.4446], ["C", 0.3333, 0.1667, 0.4446], ["C", 0.5, 0.5, 0.4446], ["C", 0.6667, 0.8333, 0.4446], ["C", 0.5, 1.0, 0.4446], ["C", 0.6667, 0.3333, 0.4446], ["C", 0.8333, 0.6667, 0.4446], ["C", 0.8333, 0.1667, 0.4446], ["Si", 1.0, 0.5, 0.4008], ["Si", 0.1667, 0.8333, 0.4008], ["Si", 0.0, 0.0, 0.4008], ["Si", 0.1667, 0.3333, 0.4008], ["Si", 0.3333, 0.6667, 0.4008], ["Si", 0.3333, 0.1667, 0.4008], ["Si", 0.5, 0.5, 0.4008], ["Si", 0.6667, 0.8333, 0.4008], ["Si", 0.5, 1.0, 0.4008], ["Si", 0.6667, 0.3333, 0.4008], ["Si", 0.8333, 0.6667, 0.4008], ["Si", 0.8333, 0.1667, 0.4008], ["C", 0.1667, 0.6667, 0.3863], ["C", 0.3333, 0.0, 0.3863], ["C", 0.1667, 0.1667, 0.3863], ["C", 0.3333, 0.5, 0.3863], ["C", 0.5, 0.8333, 0.3863], ["C", 0.5, 0.3333, 0.3863], ["C", 0.6667, 0.6667, 0.3863], ["C", 0.8333, 0.0, 0.3863], ["C", 0.6667, 0.1667, 0.3863], ["C", 0.8333, 0.5, 0.3863], ["C", 0.0, 0.8333, 0.3863], ["C", 0.0, 0.3333, 0.3863], ["H", 0.1667, 0.6667, 0.3615], ["H", 0.3333, 0.0, 0.3615], ["H", 0.1667, 0.1667, 0.3615], ["H", 0.3333, 0.5, 0.3615], ["H", 0.5, 0.8333, 0.3615], ["H", 0.5, 0.3333, 0.3615], ["H", 0.6667, 0.6667, 0.3615], ["H", 0.8333, 0.0, 0.3615], ["H", 0.6667, 0.1667, 0.3615], ["H", 0.8333, 0.5, 0.3615], ["H", 0.0, 0.8333, 0.3615], ["H", 0.0, 0.3333, 0.3615], ["Si", 0.9981, 0.4981, 0.0002], ["Si", 0.1626, 0.8299, 0.9991], ["Si", 0.9988, 0.0022, 0.0004], ["Si", 0.1642, 0.3312, 0.0002], ["Si", 0.3352, 0.6705, 0.0008], ["Si", 0.3313, 0.1647, 0.9984], ["Si", 0.4969, 0.4978, 0.9994], ["Si", 0.6628, 0.8328, 0.9992], ["Si", 0.4996, 0.0001, 0.9991], ["Si", 0.6658, 0.3336, 0.9996], ["Si", 0.8314, 0.6658, 0.0004], ["Si", 0.8335, 0.1656, 0.0002], ["C", 0.1653, 0.6661, 0.0145], ["C", 0.3313, 0.9978, 0.0133], ["C", 0.1667, 0.1666, 0.0145], ["C", 0.3316, 0.4999, 0.0138], ["C", 0.5004, 0.8358, 0.015], ["C", 0.4982, 0.3319, 0.0138], ["C", 0.6638, 0.6659, 0.0137], ["C", 0.8307, 0.9983, 0.0144], ["C", 0.6662, 0.1667, 0.0136], ["C", 0.832, 0.4995, 0.0145], ["C", 0.9986, 0.8338, 0.0139], ["C", 0.9988, 0.3319, 0.0146], ["Si", 0.1665, 0.6668, 0.0581], ["Si", 0.3329, 0.9993, 0.0575], ["Si", 0.1669, 0.1666, 0.058], ["Si", 0.3329, 0.4997, 0.0579], ["Si", 0.5002, 0.8341, 0.0583], ["Si", 0.4995, 0.3329, 0.0577], ["Si", 0.6659, 0.6664, 0.0578], ["Si", 0.8325, 0.9994, 0.0581], ["Si", 0.6664, 0.1665, 0.0578], ["Si", 0.8329, 0.4997, 0.0581], ["Si", 1.0, 0.8335, 0.0579], ["Si", 0.9998, 0.333, 0.0582], ["C", 0.1667, 0.5, 0.0727], ["C", 0.3333, 0.8333, 0.0727], ["C", 0.1667, 1.0, 0.0727], ["C", 0.3333, 0.3333, 0.0727], ["C", 0.5, 0.6667, 0.0727], ["C", 0.5, 0.1667, 0.0727], ["C", 0.6667, 0.5, 0.0727], ["C", 0.8333, 0.8333, 0.0727], ["C", 0.6667, 1.0, 0.0727], ["C", 0.8333, 0.3333, 0.0727], ["C", 0.0, 0.6667, 0.0727], ["C", 0.0, 0.1667, 0.0727], ["Si", 0.1667, 0.5, 0.1165], ["Si", 0.3333, 0.8333, 0.1165], ["Si", 0.1667, 1.0, 0.1165], ["Si", 0.3333, 0.3333, 0.1165], ["Si", 0.5, 0.6667, 0.1165], ["Si", 0.5, 0.1667, 0.1165], ["Si", 0.6667, 0.5, 0.1165], ["Si", 0.8333, 0.8333, 0.1165], ["Si", 0.6667, 1.0, 0.1165], ["Si", 0.8333, 0.3333, 0.1165], ["Si", 0.0, 0.6667, 0.1165], ["Si", 0.0, 0.1667, 0.1165], ["C", 0.1667, 0.6667, 0.131], ["C", 0.3333, 0.0, 0.131], ["C", 0.1667, 0.1667, 0.131], ["C", 0.3333, 0.5, 0.131], ["C", 0.5, 0.8333, 0.131], ["C", 0.5, 0.3333, 0.131], ["C", 0.6667, 0.6667, 0.131], ["C", 0.8333, 0.0, 0.131], ["C", 0.6667, 0.1667, 0.131], ["C", 0.8333, 0.5, 0.131], ["C", 0.0, 0.8333, 0.131], ["C", 0.0, 0.3333, 0.131], ["Si", 0.1667, 0.6667, 0.1747], ["Si", 0.3333, 0.0, 0.1747], ["Si", 0.1667, 0.1667, 0.1747], ["Si", 0.3333, 0.5, 0.1747], ["Si", 0.5, 0.8333, 0.1747], ["Si", 0.5, 0.3333, 0.1747], ["Si", 0.6667, 0.6667, 0.1747], ["Si", 0.8333, 0.0, 0.1747], ["Si", 0.6667, 0.1667, 0.1747], ["Si", 0.8333, 0.5, 0.1747], ["Si", 0.0, 0.8333, 0.1747], ["Si", 0.0, 0.3333, 0.1747], ["C", 1.0, 0.5, 0.1891], ["C", 0.1667, 0.8333, 0.1891], ["C", 0.0, 0.0, 0.1891], ["C", 0.1667, 0.3333, 0.1891], ["C", 0.3333, 0.6667, 0.1891], ["C", 0.3333, 0.1667, 0.1891], ["C", 0.5, 0.5, 0.1891], ["C", 0.6667, 0.8333, 0.1891], ["C", 0.5, 1.0, 0.1891], ["C", 0.6667, 0.3333, 0.1891], ["C", 0.8333, 0.6667, 0.1891], ["C", 0.8333, 0.1667, 0.1891], ["Si", 1.0, 0.5, 0.2329], ["Si", 0.1667, 0.8333, 0.2329], ["Si", 0.0, 0.0, 0.2329], ["Si", 0.1667, 0.3333, 0.2329], ["Si", 0.3333, 0.6667, 0.2329], ["Si", 0.3333, 0.1667, 0.2329], ["Si", 0.5, 0.5, 0.2329], ["Si", 0.6667, 0.8333, 0.2329], ["Si", 0.5, 1.0, 0.2329], ["Si", 0.6667, 0.3333, 0.2329], ["Si", 0.8333, 0.6667, 0.2329], ["Si", 0.8333, 0.1667, 0.2329], ["C", 0.1667, 0.6667, 0.2475], ["C", 0.3333, 0.0, 0.2475], ["C", 0.1667, 0.1667, 0.2475], ["C", 0.3333, 0.5, 0.2475], ["C", 0.5, 0.8333, 0.2475], ["C", 0.5, 0.3333, 0.2475], ["C", 0.6667, 0.6667, 0.2475], ["C", 0.8333, 0.0, 0.2475], ["C", 0.6667, 0.1667, 0.2475], ["C", 0.8333, 0.5, 0.2475], ["C", 0.0, 0.8333, 0.2475], ["C", 0.0, 0.3333, 0.2475], ["H", 0.1667, 0.6667, 0.2722], ["H", 0.3333, 0.0, 0.2722], ["H", 0.1667, 0.1667, 0.2722], ["H", 0.3333, 0.5, 0.2722], ["H", 0.5, 0.8333, 0.2722], ["H", 0.5, 0.3333, 0.2722], ["H", 0.6667, 0.6667, 0.2722], ["H", 0.8333, 0.0, 0.2722], ["H", 0.6667, 0.1667, 0.2722], ["H", 0.8333, 0.5, 0.2722], ["H", 0.0, 0.8333, 0.2722], ["H", 0.0, 0.3333, 0.2722], ["Ti", 0.3234, 0.39, 0.9299], ["Ti", 0.9525, 0.8425, 0.7044], ["O", 0.6598, 0.3367, 0.6713], ["O", 0.9518, 0.048, 0.7853], ["Ti", 0.9953, 0.17, 0.9319], ["O", 0.5069, 0.5156, 0.6714], ["O", 0.5584, 0.3502, 0.7878], ["O", 0.0888, 0.5702, 0.8904], ["Sc", 0.7201, 0.214, 0.9303], ["Ti", 0.1941, 0.1705, 0.6993], ["Ti", 0.9157, 0.4061, 0.8766], ["O", 0.7965, 0.6931, 0.9044], ["Ti", 0.5137, 0.646, 0.6999], ["Sc", 0.5516, 0.0345, 0.8663], ["Sc", 0.312, 0.6676, 0.8801], ["O", 0.5827, 0.4223, 0.8472], ["O", 0.1242, 0.9102, 0.8363], ["O", 0.5351, 0.5741, 0.7961], ["Ti", 0.5082, 0.2037, 0.7039], ["O", 0.5016, 0.1607, 0.8419], ["O", 0.1118, 0.2408, 0.7293], ["O", 0.6466, 0.834, 0.9612], ["O", 0.6927, 0.7222, 0.85], ["O", 0.2843, 0.5195, 0.9151], ["Sc", 0.5533, 0.988, 0.7642], ["O", 0.6501, 0.0136, 0.9087], ["O", 0.3377, 0.8191, 0.9142], ["O", 0.2402, 0.1813, 0.7855], ["O", 0.8287, 0.6657, 0.9624], ["O", 0.5268, 0.7508, 0.8967], ["O", 0.6708, 0.3379, 0.9613], ["O", 0.0368, 0.3507, 0.8429], ["Sc", 0.1085, 0.0612, 0.8743], ["O", 0.9981, 0.4966, 0.6718], ["O", 0.4813, 0.3989, 0.9065], ["O", 0.4319, 0.0323, 0.7294], ["O", 0.8136, 0.1273, 0.6729], ["O", 0.4921, 0.4896, 0.9611], ["O", 0.2966, 0.2289, 0.8543], ["Sc", 0.6924, 0.5548, 0.7705], ["O", 0.7404, 0.111, 0.7354], ["Ti", 0.9842, 0.9064, 0.8059], ["Sc", 0.146, 0.4867, 0.7037], ["Sc", 0.9621, 0.8449, 0.9326], ["O", 0.3601, 0.8431, 0.8478], ["O", 0.5984, 0.6197, 0.7348], ["O", 0.8398, 0.7321, 0.7982], ["Ti", 0.7242, 0.9855, 0.7039], ["O", 0.4995, 0.0199, 0.6729], ["O", 0.3311, 0.6665, 0.6726], ["O", 0.6643, 0.949, 0.843], ["Ti", 0.5188, 0.8457, 0.9329], ["O", 0.1692, 0.2256, 0.9097], ["O", 0.6678, 0.3267, 0.7279], ["Sc", 0.6744, 0.5034, 0.9338], ["O", 0.9848, 0.3116, 0.7832], ["O", 0.7698, 0.4072, 0.9026], ["O", 0.8366, 0.4647, 0.7786], ["Sc", 0.8553, 0.1342, 0.8254], ["O", 0.3296, 0.577, 0.8388], ["Sc", 0.8332, 0.4894, 0.6993], ["Ti", 0.1008, 0.2264, 0.7707], ["O", 0.2548, 0.426, 0.7869], ["O", 0.8673, 0.4959, 0.8449], ["O", 0.5333, 0.8409, 0.7201], ["O", 0.142, 0.9422, 0.9057], ["O", 0.3806, 0.9796, 0.7894], ["O", 0.85, 0.6782, 0.6726], ["Ti", 0.4623, 0.2658, 0.8733], ["O", 0.3397, 0.5356, 0.721], ["O", 0.3413, 0.174, 0.6707], ["O", 0.1525, 0.8208, 0.9604], ["O", 0.1093, 0.8625, 0.7783], ["O", 0.3677, 0.2334, 0.724], ["O", 0.3282, 0.1568, 0.9607], ["Sc", 0.5441, 0.7378, 0.8258], ["O", 0.8408, 0.1664, 0.962], ["O", 0.9424, 0.0082, 0.8438], ["O", 0.0285, 0.0074, 0.6716], ["Sc", 0.7395, 0.8779, 0.8809], ["O", 0.0031, 0.4992, 0.9627], ["Ti", 0.2453, 0.8536, 0.817], ["O", 0.9232, 0.267, 0.9088], ["Sc", 0.6862, 0.319, 0.8211], ["O", 0.1533, 0.6503, 0.8027], ["O", 0.7653, 0.2203, 0.8545], ["O", 0.995, 0.0095, 0.9624], ["Sc", 0.3212, 0.0009, 0.9324], ["O", 0.9022, 0.6729, 0.7298], ["Sc", 0.0419, 0.6507, 0.7605], ["Ti", 0.827, 0.3036, 0.7589], ["O", 0.1994, 0.688, 0.7301], ["O", 0.178, 0.8338, 0.6726], ["Sc", 0.1633, 0.6315, 0.9371], ["O", 0.8374, 0.9079, 0.7176], ["O", 0.96, 0.4335, 0.7293], ["O", 0.5077, 0.8036, 0.7843], ["O", 0.9216, 0.9972, 0.907], ["Sc", 0.4069, 0.358, 0.8113], ["Sc", 0.431, 0.6151, 0.7625], ["Sc", 0.3388, 0.8407, 0.6998], ["O", 0.3456, 0.69, 0.9632], ["Sc", 0.2812, 0.0508, 0.7584], ["O", 0.5034, 0.0035, 0.9603], ["Sc", 0.7643, 0.595, 0.8635], ["Ti", 0.1588, 0.4822, 0.816], ["O", 0.4823, 0.1363, 0.9012], ["O", 0.1709, 0.3222, 0.673], ["O", 0.1604, 0.3215, 0.9618], ["O", 0.7048, 0.1657, 0.7915], ["O", 0.6515, 0.8188, 0.6716], ["O", 0.1273, 0.9893, 0.7219]]}, "definitions": "The barrier for holes is the channel's valence edge less the insulator's, and that for electrons is the insulator's conduction edge less the channel's. By our own rule, the glass's valence edge passes over one filled level for every 20 anions, which in oxides usually puts it 0.2 to 0.7 eV under the highest, and with nitrogen can put it further. Its conduction edge passes over up to as many empty levels that are spread over fewer than ten atoms.", "run_times": ["r²SCAN and HSE06 on the channel's crystal (8 atoms): 8 s on 16 vCPUs (Intel Xeon).", "melt, quench and vibrations of the glass with PET-MAD, 6 runs (108 atoms): 1,281 to 2,616 s each on 4 vCPUs (AMD EPYC, Intel Xeon).", "r²SCAN relaxation of the glass in the DFT code, 6 runs (108 atoms): 129 to 663 s each on 16 vCPUs (AMD EPYC, Intel Xeon).", "levels of the glass in the DFT code, once with HSE06 and twice with dielectric-dependent PBE0, 6 runs (108 atoms): 391 to 522 s each on 16 vCPUs (AMD EPYC, Intel Xeon).", "melt and quench of the insulator on the channel with PET-MAD, 10 runs (280 atoms): 583 to 1,623 s each on 16 vCPUs (AMD EPYC, Intel Xeon).", "r²SCAN relaxation of the stack in the DFT code, 10 runs (376 atoms): 268 to 751 s each on 16 vCPUs (AMD EPYC, Intel Xeon)."]}